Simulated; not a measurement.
{"material": "amorphous Si₈₇B₁₃ oxide", "nominal_atomic_percent": {"B": 4.43, "O": 65.93, "Si": 29.64}, "how_its_cells_were_made": "The learned potential PET-MAD-S 1.6 cooled 6 melts of about 99 atoms (starting temperature 4400 to 4500 K) at 120 K/ps, with its pressure corrected to DFT's, to 45% of their starting temperature, and then to 300 K in a few ps. VASP, in r²SCAN+rVV10 without spin, then relaxed each glass's atoms and volume at 0 K. Springs kept the hot anions from pairing. So fast a quench leaves more disorder than a real glass has, and the composition may really crystallise or unmix.", "cell": "Number 1 of 6. One cell's values scatter about the glass's.", "atoms_in_the_cell": {"B": 4, "O": 66, "Si": 30}, "structure": {"method": "A learned potential's quench, last relaxed in r²SCAN+rVV10 by our DFT code.", "cubic_cell_side_angstrom": 11.556, "positions_angstrom": {"B": [[2.0, 5.51, 7.4], [3.69, 9.71, 5.86], [2.48, 8.4, 1.01], [9.85, 0.29, 6.48]], "O": [[2.38, 7.88, 2.26], [10.38, 4.29, 3.08], [3.02, 9.64, 0.79], [9.65, 0.01, 5.13], [4.2, 10.23, 7.03], [1.97, 1.09, 5.07], [10.65, 1.64, 10.36], [3.4, 8.39, 5.84], [7.88, 6.21, 6.37], [8.31, 0.61, 9.29], [9.11, 7.54, 1.78], [3.2, 11.43, 10.25], [2.09, 2.35, 9.84], [3.09, 5.86, 6.65], [6.41, 5.88, 2.56], [2.02, 7.62, 11.53], [3.4, 3.32, 1.68], [6.81, 7.8, 4.56], [2.4, 4.6, 11.05], [0.93, 9.29, 9.83], [4.31, 5.68, 0.9], [4.75, 3.44, 11.06], [9.33, 7.16, 4.38], [9.73, 9.59, 3.25], [6.61, 2.51, 9.57], [1.93, 6.65, 4.48], [10.02, 10.8, 7.34], [8.66, 3.98, 7.53], [3.99, 1.35, 3.43], [8.82, 3.13, 5.02], [8.83, 6.67, 10.85], [4.65, 0.99, 5.9], [0.12, 3.28, 0.94], [3.26, 1.0, 7.95], [1.53, 1.78, 2.62], [0.22, 11.27, 3.6], [10.29, 10.7, 10.26], [10.96, 8.07, 0.0], [0.48, 6.74, 9.56], [5.21, 7.87, 2.26], [9.28, 3.26, 0.12], [1.16, 5.38, 2.34], [11.12, 2.15, 4.28], [6.33, 7.0, 11.43], [9.88, 1.59, 6.92], [11.1, 9.44, 5.42], [0.94, 0.15, 8.98], [8.69, 8.72, 6.36], [10.97, 8.33, 7.74], [4.58, 6.46, 4.52], [2.12, 4.58, 8.4], [9.86, 6.09, 8.18], [3.3, 0.69, 1.06], [0.03, 3.98, 10.01], [8.94, 2.16, 2.56], [11.47, 7.59, 2.99], [7.33, 5.97, 8.91], [7.38, 1.87, 7.07], [6.9, 2.39, 0.73], [7.08, 4.62, 11.09], [10.63, 5.61, 0.81], [1.02, 11.19, 0.04], [8.81, 0.67, 0.36], [0.77, 6.08, 7.12], [5.82, 0.3, 8.3], [3.47, 10.52, 4.77]], "Si": [[0.72, 7.92, 10.63], [9.91, 7.98, 3.12], [10.17, 9.28, 6.75], [11.29, 6.79, 8.13], [1.35, 6.86, 3.0], [9.46, 0.51, 10.43], [8.15, 7.48, 5.43], [4.53, 0.23, 7.33], [2.37, 0.87, 9.26], [7.05, 1.32, 8.57], [3.53, 0.61, 4.79], [3.08, 1.82, 2.17], [8.41, 5.56, 7.76], [9.87, 6.97, 0.47], [10.81, 3.07, 11.11], [1.65, 3.91, 9.79], [8.48, 2.13, 1.01], [3.69, 4.27, 0.41], [5.77, 7.03, 3.58], [2.65, 11.09, 0.19], [7.37, 6.09, 10.54], [8.7, 2.68, 6.58], [0.35, 10.75, 10.15], [0.81, 1.2, 3.92], [3.25, 6.86, 5.37], [11.38, 4.61, 1.83], [5.59, 6.59, 1.27], [10.56, 10.49, 4.3], [6.33, 3.21, 10.99], [9.8, 2.92, 3.73]]}}, "density": {"method": "The volume that VASP's r²SCAN+rVV10 gave after the learned potential's quench.", "known_error": "It was 4% from the measured density (root mean square) in 45 oxide glasses and dense films.", "caution": "Some of these results are doubtful; see the notes after them.", "g_per_cm3": 2.09, "notes_on_the_results": {"caution": ["In this cell, 9.7% of the volume lies over 2.2 Å from any atom, where another cell of this glass has 3%. Such holes can put the density, the conductivity and the dielectric constants far under a dense film's."]}}, "thermal_conductivity": {"method": "Calculated by the harmonic theory of Allen and Feldman, in r²SCAN+rVV10 without spin, by our plane-wave PAW DFT code. That relaxed the cell's atoms again at its volume, to 0.003 eV/Å, and found its force constants by perturbation theory, at 500 eV and Γ. They were interpolated to 4×4×4 wavevectors, with the long-ranged forces of the Born charges. A mode's diffusivity sums its couplings to the others by the heat flux, and we gave that sum's delta function a Gaussian's standard deviation of 1.6 meV, which is four spacings of the lower half of the modes. The modes have Bose–Einstein statistics, and the structure is frozen at every temperature. Anharmonicity, the long free paths of sound waves, any electrons' heat and a film's interfaces are left out.", "known_error": "It usually reads low, and it failed its check on films. For about 55 bulk oxide glasses at room temperature, it gave a median 0.8 of the measured value, and 0.65 to 1.1 for eight in ten. About a quarter of those were measured as diffusivities, which we multiplied by our own heat capacities. For 19 oxide and nitride films the median was 0.8 too, but that range was 0.5 to 1.6, and it predicted the changes between one laboratory's films no better than assuming none. In–Zn and In–Ga–Zn oxides read 0.45 to 0.75, and no oxide of Hf or Zr could be checked. Other temperatures are nearly unchecked, and the cold values can be much lower still, as Si₃N₄'s was at 100 K.", "at_300_k_w_per_m_k": 0.788, "along_x_y_and_z_at_300_k_w_per_m_k": [0.719, 0.773, 0.871], "by_temperature_w_per_m_k": {"100 K": 0.393, "150 K": 0.542, "200 K": 0.648, "250 K": 0.727, "300 K": 0.788, "400 K": 0.874, "500 K": 0.929, "600 K": 0.965}}, "dielectric_response": {"method": "Perturbation theory in r²SCAN+rVV10 by our DFT code, on a shifted 2×2×2 mesh, with the ions' part from the harmonic modes at Γ. One soft mode can dominate that part in a cell.", "known_error": "These weren't themselves checked against measurements. In 356 oxide cells both constants were a median 2% above those of a method in VASP, whose static constant erred by about 25% against measured oxides. That one was 1.6 to 1.8 times too high for five of nine films with much La or Zr, and only 0.4 to 0.6 of the four highest measured constants, those of Nb₂O₅, SrTa₂O₆, LaLuO₃ and a bismuth borate.", "electronic_dielectric_constant": 2.07, "static_dielectric_constant": 3.51, "mean_born_charges_e": {"B": 2.19, "O": -1.56, "Si": 3.14}}, "run_times": ["r²SCAN+rVV10 relaxation, perturbation theory with a field and Allen–Feldman sums in our DFT code (100 atoms): 531 s on 16 vCPUs (AMD EPYC)."]}